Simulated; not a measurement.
{"formula": "Ba2Ti6O11N2", "space_group": "Cm", "property": "large polarons", "method": {"name": "r²SCAN, by Fröhlich's model and Feynman's solution of it, from the band masses, the Born charges and the vibrations at Γ", "program": "dft", "known_error": "In our tests on six simple semiconductors and halides, the electrons' coupling lay within 20% of the value that follows from measurements in five (listed by Devreese, arXiv:cond-mat/0004497) and was half of it in CuCl (whose measured phonon we took from memory), and holes, edges of d or f bands and compounds of Pb, Bi or Po weren't tested."}, "notes": ["Masses are in electron masses, at the polar phonons' energy from each band edge, and α is the Fröhlich coupling. The model leaves out short-range forces, which can trap a carrier whatever its α.", "Here k is in the reciprocal vectors of the cell that is given.", "The remaining notes are on the crystal's structure and ground state.", "The gap in r²SCAN is typically 20 to 30% too narrow, by our tests."], "structure": {"cell": {"a": 15.221, "b": 3.918, "c": 9.153, "beta": 98.54}, "sites": [["Ba", "2a", 0, 0, 0], ["Ba", "2a", 0.1007, 0, 0.5428], ["Ti", "2a", 0.3035, 0, 0.9874], ["Ti", "2a", 0.3852, 0, 0.3248], ["Ti", "2a", 0.4328, 0, 0.6761], ["Ti", "2a", 0.6764, 0, 0.8675], ["Ti", "2a", 0.7252, 0, 0.1939], ["Ti", "2a", 0.7892, 0, 0.532], ["O", "2a", 0.2544, 0, 0.1976], ["O", "2a", 0.3127, 0, 0.5251], ["O", "2a", 0.3874, 0, 0.8526], ["O", "2a", 0.427, 0, 0.1545], ["O", "2a", 0.4799, 0, 0.4708], ["O", "2a", 0.5491, 0, 0.7625], ["O", "2a", 0.6231, 0, 0.0645], ["O", "2a", 0.687, 0, 0.3836], ["O", "2a", 0.7191, 0, 0.6717], ["O", "2a", 0.8534, 0, 0.3375], ["O", "2a", 0.9146, 0, 0.6504], ["N", "2a", 0.19, 0, 0.8693], ["N", "2a", 0.79, 0, 0.0114]], "relaxed_in": "r²SCAN", "starting_structure": "a calculated one from the Materials Project"}, "values": {"electron_frohlich_coupling": 4.08, "electron_polaron_binding_meV": 329, "electron_polaron_mass_m_e": 13, "hole_frohlich_coupling": 4.25, "hole_polaron_binding_meV": 337, "hole_polaron_mass_m_e": null, "mean_longitudinal_polar_phonon_meV": 77}, "ground_state": {"method": "r²SCAN", "program": "dft", "energy_above_hull_meV_per_atom": 17, "magnetic_order": "none"}, "notes_on_the_results": {"notes": ["ε∞ is 5.78 and ε₀ is 42.1, and 1/ε∞ − 1/ε₀, as a mean over directions, is 0.149. The longitudinal polar modes that screen most lie between 42 and 104 meV.", "Electrons, at Γ: the conductivity mass is 4.2, and α uses ⟨√m⟩² = 3.9. Summed over the polar modes, α is 4.08, and with a mean phonon of 76 meV the length √(ħ/2mω) is 3.6 Å. The polaron is bound by 329 meV, and its mass is 13. With the band's anisotropy, the coupling adds to the polaron's mass, to first order, as α = 4.79 would in a round band. By direction and band, the masses run from about 1.9 to 9.2 or more, so one mass stands for them only roughly. So heavy a carrier, with so short a length, may really be a small polaron, which this model doesn't describe. Many carriers would lie further from the edge than the band was followed, so the conductivity mass and the polaron's mass are rough. The band is no ellipsoid, and by a rough estimate its warping could change the polaron's mass by a tenth to a fifth.", "Holes, at a point near k = (0.25, 0.08, −0.5): the conductivity mass is 2.7, and α uses ⟨√m⟩² = 4.0. Summed over the polar modes, α is 4.25, and with a mean phonon of 74 meV the length √(ħ/2mω) is 3.6 Å. The polaron is bound by 337 meV, and its mass is 18. With the band's anisotropy, the coupling adds to the polaron's mass, to first order, as α = 7.49 would in a round band. By direction and band, the masses run from about 0.65 to 58 or more, so one mass stands for them only roughly. The polaron's mass counts as no value, since at so strong a coupling it rises steeply with any error in α, and the carrier may trap itself.", "Each band within 0.12 eV of an edge is calculated out to 0.4 Å⁻¹ from it, and interpolated smoothly between the calculated directions. The conductivity mass is from the carriers' mean squared speed in those bands, by Boltzmann's weights. Their kT is set to two fifths of the phonons' energy, so that a parabolic band's current would be carried at that energy.", "For the coupling and the range of masses, a band is taken as a parabola in each direction, which understates α and the polaron's mass where it flattens further out. Where it doesn't reach the phonons' energy, the parabola is fitted where it comes nearest to that, and is rough. In the coupling, a split-off band counts by its Boltzmann factor at 300 K, or is left out if it's over 0.04 eV away and flat in some direction. A polaron's mass is the conductivity mass times the factor that Feynman's whole solution gives for the ellipsoid that best fits its band."]}, "run_times": {"this_property": ["r²SCAN DFPT Γ-point phonons, permittivity and Born charges with their ground state (21 atoms, 60 k-points, further k-points of its own for the field's response): 3.6 min on 16 vCPUs (Intel Xeon).", "r²SCAN single point with band energies, 2 runs (21 atoms, 36 k-points): 30 s (bands at 393 k-points) and 31 s (bands at 105 k-points) on 16 vCPUs.", "r²SCAN single point with band energies (21 atoms, 36 k-points, bands at 1 k-point): 20 s on 4 vCPUs (Intel Xeon).", "r²SCAN single point with band energies (21 atoms, 36 k-points, bands at 169 k-points): 83 s on 4 vCPUs (Intel Xeon).", "Together these used 80 vCPU-minutes."]}}